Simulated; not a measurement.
{"formula": "Sr2Mg2P3", "space_group": "C2/m", "property": "refractive index and optical absorption", "method": {"name": "r²SCAN by independent particles, moved to HSE06's gap, without excitons, local fields, phonons or spin–orbit coupling", "program": "dft", "known_error": "In our tests on 54 crystals with direct gaps over 1.2 eV, it missed the refractive index measured below the gap by 3% on average, while Abbe numbers were about a quarter too high, and absorption near the edge was often only half the measured."}, "notes": ["Local fields, which are strong in a molecule or a molecular ion, would lower the index most along its bonds, and can halve the birefringence.", "The onsets share the error of HSE06's gap. In our tests on 150 semiconductors to which it gave 1 to 4 eV, HSE06 missed the measured gap by 0.3 eV on average, and was up to about 1 eV too narrow in ionic ones.", "Coordinates of k are in the reciprocal axes of the conventional cell."], "caution": "Some of these results are doubtful; see the notes after them.", "values": {"refractive_index_at_long_wavelengths": 2.72, "electronic_permittivity": 7.41, "refractive_index_at_589_nm": 3.07, "refractive_index_at_589_nm_by_polarisation": {"along b": 2.96, "at 16° from a": 2.98, "at 52° from c": 3.25}, "birefringence_at_long_wavelengths": 0.144, "birefringence_at_589_nm": 0.289, "abbe_number": null, "onset_of_direct_absorption_at_1_per_μm_eV": 1.37, "onset_above_band_gap_eV": 0.28, "onset_of_direct_absorption_at_10_per_μm_eV": 2.49, "direct_absorption_at_589_nm_per_μm": 2.1, "efficiency_of_an_ideal_solar_cell_0.5_μm_thick_by_direct_absorption_percent": 21.3}, "structure": {"cell": {"a": 16.12, "b": 4.31, "c": 12.034, "beta": 126.3}, "sites": [["Sr", "4i", 0.1151, 0, 0.4643], ["Sr", "4i", 0.2285, 0, 0.8295], ["Mg", "4i", 0.0883, 0, 0.1552], ["Mg", "4i", 0.4604, 0, 0.1834], ["P", "4i", 0.1152, 0, 0.9633], ["P", "4i", 0.3481, 0, 0.6992], ["P", "4i", 0.4326, 0, 0.3856]], "relaxed_in": "r²SCAN", "starting_structure": "a calculated one from the Alexandria database"}, "ground_state": {"method": "r²SCAN", "program": "dft", "energy_above_hull_meV_per_atom": 32, "magnetic_order": "none"}, "notes_on_the_results": {"notes": ["Every transition is moved up by 0.34 eV, which makes the least direct gap 1.21 eV, as in HSE06. The band gap in HSE06 is 1.10 eV, and without phonons nothing is absorbed between the two.", "The transition across r²SCAN's least direct gap, at a point near k = (0.73, 0, −0.13), is weak: its Kane energy 2|p|²/m is 0.10 eV, as a mean over polarisations. The first transition at that point whose mean Kane energy is 1 eV or more lies 2.08 eV higher.", "Some polarisation reaches 1 per μm at 1.22 eV, and at 2.10 eV all of them do, a spread of 0.88 eV. The first polarisation lies along b and the last along b, 0° apart. In between, the strongest absorption falls back to 0.73 per μm, at 1.83 eV.", "Up to 8 eV, the mean ε₂, smoothed, has peaks of 0.45 at 1.5 eV and 12 at 4.8 eV.", "Light of 589 nm lies above the direct gap, so the index there is the real part of a complex one, which we haven't tested and which can change fast with the wavelength. The mean index rises by 0.1563 from 656 to 486 nm, for an Abbe number of 13.2, which doesn't count, since the crystal absorbs at or near those wavelengths.", "Sunlight (AM1.5G) offers 44.2 mA/cm² above the band gap of 1.10 eV, of which a film 500 nm thick on a mirror, with no reflection at its front, absorbs 29.0 by direct transitions. With only the radiative loss of a perfect absorber with that gap, a film's efficiency would be 21.3%.", "The remaining notes are on the crystal's structure and ground state.", "At its size, the gap in r²SCAN is typically 20 to 40% too narrow, by our tests, and can be under half the real one."]}, "run_times": {"this_property": ["HSE06 single point with band energies (14 atoms, 54 k-points, bands at 9 k-points): 35 s on 16 vCPUs (AMD EPYC).", "r²SCAN single point with independent-particle optics, 2 runs (14 atoms, 108 k-points): 25 s (1 k-point for the optics, 41 empty bands) and 9.5 min (83 empty bands) on 4 vCPUs (AMD EPYC).", "Together these used 49 vCPU-minutes."]}}